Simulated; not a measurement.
{"formula": "Sr2PtCuIn4", "space_group": "Amm2", "property": "Bader charges", "method": {"name": "r²SCAN, with Bader's analysis of the density", "program": "our DFT code", "known_error": "In our tests on over 100 crystals, our DFT code's and VASP's mean charges of an element differed by 0.01 e in the median, and by about 0.3 e at most, in perchlorates, where our DFT code's match a calculation with all the electrons."}, "notes": ["Sites are numbered by element in the order of the structure's list, and are given only where an element's atoms differ by 0.05 e or more.", "A Bader charge is not an oxidation state: in a salt it's usually smaller, and in an alloy it also counts how the atoms share the space.", "Our own script averages the atoms' charges, and gives any maximum of the density on a bond between two like atoms of a non-metal or metalloid to those atoms.", "Electrons between the atoms, as in an electride, count as an atom's unless the density has a maximum there.", "The values leave out spin–orbit coupling."], "values": {"mean_charges_e": {"Sr": 1.36, "Pt": -1.47, "Cu": -0.67, "In": -0.14}, "charges_of_unlike_sites_e": {"In1": -0.07, "In2": -0.22}, "mean_basin_volumes_Å3": {"Sr": 20.0, "Pt": 28.0, "Cu": 19.8, "In": 27.2}}, "structure": {"cell": {"a": 7.79, "b": 4.455, "c": 11.32}, "sites": [["Sr", "2a", 0, 0, 0], ["Sr", "2b", 0.5, 0, 0.1154], ["Pt", "2a", 0, 0, 0.2787], ["Cu", "2b", 0.5, 0, 0.8345], ["In", "4c", 0.1991, 0, 0.7148], ["In", "4c", 0.3079, 0, 0.4043]], "relaxed_in": "r²SCAN", "starting_structure": "a calculated one from the Open Quantum Materials Database"}, "ground_state": {"method": "r²SCAN", "program": "our DFT code", "energy_above_hull_meV_per_atom": 44, "magnetic_order": "none"}, "run_times": {"this_property": ["Our DFT code, r²SCAN single point with Bader charges (8 atoms, 540 k-points): 54 s on 4 vCPUs (AMD EPYC)."]}}